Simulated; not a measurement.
{"formula": "KBH4", "space_group": "P4_2/nmc", "property": "orbital make-up of the electronic states", "method": {"name": "r²SCAN, with Löwdin's projections of the states", "program": "our DFT code", "known_error": "In our tests on 61 crystals, our DFT code and VASP agreed within 0.05 eV on a centre and 1 point on a share nine times in ten, but another choice of orbitals often changes a share by 10 to 60% of itself, and typically moves a centre by 0.1 eV, or by 0.3 for an early metal's d and 0.7 for a metal's p."}, "notes": ["Our DFT code projects the states on free atoms' orbitals, made orthogonal by Löwdin's method, and our own script averages over energy, so counts and shares are approximate.", "A shell's centre is the mean energy of the middle 80% of its filled states, over all its element's atoms, and its marks are the means around their 10% and 90% points. Its count includes its share of the bonds, so a formally empty shell has one too.", "Energies are from the valence-band top, and states are counted down to −12 eV, or −17 for K 3p and B 2p. A shell may have gaps between its marks, so its centre is a mean and needn't be a level. Weight in a distant band can pull a mark far out, and the centre too.", "The shares of the highest filled and the lowest empty state are means over any states that are degenerate with them. Those within 0.3 eV can differ, since a flatter band nearby can outweigh that state.", "The remaining notes are on the crystal's structure and ground state.", "The gap in r²SCAN is typically 20 to 30% too narrow, by our tests."], "caution": "Some of these results are doubtful; see the notes after them.", "values": {"filled_shells": {"K 3p": {"electrons_per_atom": 6.0, "centre_eV": -10.83, "lower_mark_eV": -10.9, "upper_mark_eV": -10.8}, "B 2p": {"electrons_per_atom": 2.9, "centre_eV": -0.64, "lower_mark_eV": -1.1, "upper_mark_eV": -0.2}, "H 1s": {"electrons_per_atom": 1.0, "centre_eV": -1.81, "lower_mark_eV": -5.9, "upper_mark_eV": -0.2}}, "shares_within_0.3_eV_of_the_valence_band_top_percent": {"H 1s": 50, "B 2p": 49, "the rest": 1}, "shares_within_0.3_eV_of_the_conduction_band_bottom_percent": {"B 2p": 29, "H 1s": 22, "the rest": 48}, "shares_of_the_highest_filled_state_percent": {"H 1s": 50, "B 2p": 49, "the rest": 1}, "shares_of_the_lowest_empty_state_percent": {"B 2p": 34, "H 1s": 23, "the rest": 43}}, "structure": {"origin_choice": 2, "cell": {"a": 4.676, "c": 6.555}, "sites": [["K", "2a", 0.75, 0.25, 0.75], ["B", "2b", 0.75, 0.25, 0.25], ["H", "8g", 0.25, 0.5362, 0.6423]], "relaxed_in": "r²SCAN", "starting_structure": "a measured one, of the deuterated compound, from the Crystallography Open Database"}, "ground_state": {"method": "r²SCAN", "program": "our DFT code", "energy_above_hull_meV_per_atom": 0, "magnetic_order": "none"}, "notes_on_the_results": {"notes": ["The highest energy at which K 3p holds most of the states is −10.75 eV, and the next band begins 4.35 eV above that.", "The rest of the states lies in shells that aren't named, such as most elements' outer s, or in no orbital, as between the atoms. At the conduction-band bottom it is so large that the named shells are a poor description. Most metals' empty p shells aren't projected on, so their neighbours' counts and shares take in part of that weight."]}, "run_times": {"this_property": ["Our DFT code, r²SCAN single point with density of states (12 atoms, 144 k-points, 1,296-point k-mesh for the density of states): 6 s on 16 vCPUs (AMD EPYC)."]}}